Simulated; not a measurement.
{"formula": "Mn2CoRu", "space_group": "P4/mmm", "property": "magnetic moments under pressure", "method": {"name": "r²SCAN, from cells of slightly less and more volume with the shape and atoms relaxed, at 0 K", "program": "dft", "known_error": "In our tests of r²SCAN on three strongly magnetic metals, the net moment's fall with pressure was within 12% of the measured one in two of them, but three times too small in YFe₂, and in 29 crystals whose d ln m/d ln V was 1 or more, another meta-GGA found no magnetic order in half, and typically differed by a factor of two in the rest."}, "notes": ["r²SCAN can give V, Cr or Mn moments that are too large, or that the real metal lacks, and may then make it far too soft. In one test, on ten metals in which a third or more of the atoms were of those elements and had at least 1 μB, three bulk moduli were 24 to 43% below the measured ones, and the rest within 18%.", "The remaining notes are on the crystal's structure and ground state.", "r²SCAN puts the magnetic metals Cr, Fe and Co too low in energy beside many of their compounds, so one that has been made can seem unstable, most of all where that element is among its competing phases.", "r²SCAN can give a metal moments that are too large, or that the real one lacks, and can choose the wrong order.", "r²SCAN's large moments on Mn made several metals' volumes over 5% too large in our tests."], "values": {"log_moment_slope_with_log_volume": 0.81, "hydrostatic_bulk_modulus_GPa": 194}, "structure": {"cell": {"a": 2.89, "c": 6.001}, "sites": [["Mn", "2g", 0, 0, 0.2341], ["Co", "1c", 0.5, 0.5, 0], ["Ru", "1d", 0.5, 0.5, 0.5]], "relaxed_in": "r²SCAN", "starting_structure": "a calculated one from the Alexandria database"}, "ground_state": {"method": "r²SCAN", "program": "dft", "energy_above_hull_meV_per_atom": 34, "magnetic_order": "ferrimagnetic"}, "notes_on_the_results": {"notes": ["With 2% less and more volume (steps of 0.02 in ln V), and the shape and atoms relaxed, in the same magnetic order, the pressure changes by +4.09 and −3.66 GPa, which is a bulk modulus of 194 GPa. Each 1% of volume changes a by 0.31% and c by 0.38%.", "The integral of the spin density's size, which is 2.27 μB per atom, changes by −1.59% when squeezed and by +1.64% when stretched, so d ln m/d ln V is 0.81. The net moment changes by −0.027 and +0.031 μB per formula unit."]}, "run_times": {"this_property": ["r²SCAN relaxation in a fixed cell, 5 runs (4 atoms, 4,096 k-points, spin-polarised): from 12 s (1 step) to 21 s (3 steps) on 16 vCPUs (AMD EPYC), summing to 74 s."]}}